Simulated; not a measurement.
{"formula": "TiO2", "space_group": "Pbcn", "property": "point defect", "of": {"defect": "Ti vacancy"}, "method": {"name": "r²SCAN supercell at one k-point, searched from several starting structures in PBEsol, corrected for its size, and set against HSE06's band edges", "program": "VASP 6.6.1, with our DFT code for the band edges and the permittivity, and pydefect 0.10.1 for the correction", "known_error": "This sort of defect wasn't checked systematically, but donors' levels deeper than 0.1 eV were 0.4 eV from measured ones on average, and anion vacancies' 0.6 eV; formation energies were 0.5 eV off for Schottky and Frenkel pairs, nearly all in halides, and a like calculation of neutral oxygen vacancies was 0.8 eV off."}, "notes": ["Charges from +2 to −4 were calculated, in a supercell of 96 atoms whose images lie 10.6 Å apart. There, at one mean-value k-point, away from Γ, VASP relaxed 62 defect structures with PBEsol, and then, with r²SCAN, the best at each charge that the defect held. A relaxation stops, often at its first step in the second functional, once it is predicted to gain under 4 meV more in the first or 8 meV in the second, and that gain is counted. One that runs out of steps may have up to 50 meV left. The size correction (after Kumagai and Oba) uses a static permittivity of 31 to 88 by axis.", "At a charge of −2 or above, the vacancy's holes can bond the anions around it in many ways. So further starting structures brought those anions together, or moved one towards the empty site. The most promising new structures, if any, were also relaxed in r²SCAN, and count where it finds them clearly lower. A still lower one isn't ruled out.", "The remaining notes are on the crystal's structure and ground state.", "A real form can lie above another if it is made at high pressure or temperature. DFT can also misrank two forms, as r²SCAN puts rutile above anatase, and hcp Co above bcc.", "In a wide-gap oxide of Ti, V, Nb, Ta, Mo or W, the gap in r²SCAN is typically 0 to 15% below the measured edge of absorption, by our tests."], "caution": "Some of these results are doubtful; see the notes after them.", "values": {"host_band_gap_eV": 4.19, "stable_charges": [2, 1, -4], "transition_levels": [{"charges": "+2/+1", "above_valence_band_eV": 0.54, "below_conduction_band_eV": 3.66}, {"charges": "+1/-4", "above_valence_band_eV": 1.44, "below_conduction_band_eV": 2.76}], "formation_energy_with_fermi_level_at_valence_band_top_eV": {"+2": 4.16, "+1": 4.7, "0": 6.29, "-1": 8.11, "-2": 9.7, "-4": 11.88}, "formation_energy_with_fermi_level_in_mid_gap_eV": 3.49, "growth_for_these_energies": {"favours_the_defect": "most", "chemical_potentials_from_elements_at_0_K_eV": {"Ti": -7.76}, "in_equilibrium_with": ["O₂ gas at 1000 K and 1 bar"]}, "opposite_growth": {"chemical_potentials_from_elements_at_0_K_eV": {"Ti": -2.21}, "in_equilibrium_with": ["solid Ti₆O₁₁ from the Materials Project"], "adds_to_formation_energy_eV": 5.54}, "unpaired_electrons": {"+2": 0, "+1": 1, "-4": 0}}, "structure": {"cell": {"a": 4.545, "b": 5.513, "c": 4.894}, "sites": [["Ti", "4c", 0, 0.1757, 0.25], ["O", "8d", 0.2289, 0.1182, 0.5808]], "relaxed_in": "r²SCAN", "starting_structure": "a measured one from the Crystallography Open Database"}, "ground_state": {"method": "r²SCAN", "program": "our DFT code", "energy_above_hull_meV_per_atom": 8, "magnetic_order": "none"}, "notes_on_the_results": {"notes": ["Aligned by the mean electrostatic potential, HSE06's valence-band top lies 0.61 eV below r²SCAN's, and its conduction-band bottom 0.56 eV above r²SCAN's, whose gap is 3.02 eV with the supercell's settings. Unless it is said below, a deep level stays put while those edges move, so its depth changes by that edge's shift.", "The level (+1/−4) takes more than one electron at once (negative U), and there the charge 0 lies 0.16 eV higher, −1 lies 0.54 eV higher, −2 lies 0.69 eV higher and −3 lies 0.69 eV higher with its hole self-trapped (and its self-interaction taken out).", "At a charge of −4, its 6 nearest O (at first 1.87 to 2.10 Å away) move about 0.15 Å outwards. At a charge of +1, with one unpaired electron and 81% of the atoms' spin on two O, one O atom nearby moves 1.8 Å, into the empty site, and then has 2 O at 1.32 to 1.38 Å. At a charge of +2, one O atom nearby moves 2.1 Å, into the empty site, and then has 2 O at 1.31 Å.", "At a charge of −2 it or the atoms near it can rearrange, but the best such structure that was found misses being stable by 0.69 eV where it comes nearest: its 6 nearest O (at first 1.87 to 2.10 Å away) move by up to 0.2 Å outwards and 0.1 Å inwards, and two O have formed a bond of 1.47 Å.", "At a charge of +1 the defect can capture an electron from the conduction-band bottom, which frees 2.60 eV. Its luminescence isn't settled, since with the atoms held the charge of 0 didn't stay on the defect, so these numbers are only for information. The atoms then rearrange, by 11.7 amu^½ Å in mass-weighted distance, and give 2.23 eV to phonons, so the emission peaks at 0.37 eV. Of that relaxation, 0.14 eV is the correction for the cell's size, mostly for the ions' polarisation beyond it. The motion and its forces are only those within the cell. An atom moves by 1.5 Å or more, so that distance is too long if a like site lies nearer. By the forces that set off that motion, the phonons' mean energy is 9 meV, and so the Huang–Rhys factor is 252. That makes the band 0.33 eV wide at half its height in the cold, and 0.80 eV at 300 K. The two states' parabolas cross 0.02 eV up, which is the classical barrier to capture without light. Any error in HSE06's gap passes into these energies. This capture is at the level (+1/0), 1.59 eV above the valence-band top and 2.60 eV below the conduction-band bottom. That isn't among the levels above, since the state at a charge of 0 misses being stable by 0.16 eV where it comes nearest. In that state, with two unpaired electrons and 87% of the atoms' spin on two O, one O atom nearby moves 1.6 Å towards the site, and then has 1 O at 1.23 Å.", "With the Fermi level at the valence-band top, the formation energy is 11.13 eV at a charge of −3. By these runs that charge is never stable.", "O₂ is taken as no richer than at 1000 K and 1 bar, and all else is at 0 K. With the Fermi level less than 1.22 eV below the conduction-band bottom its energy is below zero, so it would form until it had pushed the Fermi level back.", "The level (+2/+1) lies inside r²SCAN's own valence band, and would leave the gap if it moved with that edge to HSE06's. Each charge's spin was chosen at a k-point that splits degenerate levels, and in PBEsol unless another came close there, so a higher one may be the true one. Only the nearest neighbours are listed, so longer bonds may be left out. In such a compound of Ti, HSE06's gap may be too wide as well as too narrow, and the levels' depths err with it. The edges' error also passes into the formation energies of charged states, and of those with a shallow or localised carrier.", "The remaining notes are on the crystal's structure and ground state.", "The crystal lies 8 meV per atom above another structure of this formula, a measured one (COD 7206075) in space group I4_1/amd."]}, "run_times": {"this_property": ["Our DFT code, r²SCAN single point (12 atoms, 72 k-points): 7 s on 4 vCPUs (AMD EPYC).", "Our DFT code, HSE06 single point with band energies (12 atoms, 54 k-points, bands at 4 k-points): 35 s on 16 vCPUs (AMD EPYC).", "Our DFT code, r²SCAN single point with band energies (12 atoms, 192 k-points, bands at 4 k-points): 8 s on 4 vCPUs (AMD EPYC).", "Our DFT code, r²SCAN DFPT Γ-point phonons, permittivity and Born charges with their ground state (12 atoms, 72 k-points, further k-points of its own for the field's response): 19 s on 16 vCPUs (AMD EPYC).", "pydefect, finite-size charge corrections, 62 runs: 2 to 6 s each on 4 vCPUs, summing to 2.7 min.", "Its runs, timed or not, include those on the perfect crystal, and any on an element, but not those behind its hull of competing phases."]}}